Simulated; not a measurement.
{"formula": "Zr2CoAu", "space_group": "Amm2", "property": "Bader charges", "method": {"name": "r²SCAN, with Bader's analysis of the density", "program": "our DFT code", "known_error": "In our tests on over 100 crystals, our DFT code's and VASP's mean charges of an element differed by 0.01 e in the median, and by about 0.3 e at most, in perchlorates, where our DFT code's match a calculation with all the electrons."}, "notes": ["Sites are numbered by element in the order of the structure's list, and are given only where an element's atoms differ by 0.05 e or more.", "A Bader charge is not an oxidation state: in a salt it's usually smaller, and in an alloy it also counts how the atoms share the space.", "Our own script averages the atoms' charges, and gives any maximum of the density on a bond between two like atoms of a non-metal or metalloid to those atoms.", "Electrons between the atoms, as in an electride, count as an atom's unless the density has a maximum there.", "The values leave out spin–orbit coupling.", "The remaining notes are on the crystal's structure and ground state.", "r²SCAN puts the magnetic metals Cr, Fe and Co too low in energy beside many of their compounds, so one that has been made can seem unstable, most of all where that element is among its competing phases.", "r²SCAN can give a metal moments that are too large, or that the real one lacks, and can choose the wrong order."], "values": {"mean_charges_e": {"Zr": 1.54, "Co": -1.23, "Au": -1.85}, "charges_of_unlike_sites_e": {"Zr1": 1.58, "Zr2": 1.5}, "mean_basin_volumes_Å3": {"Zr": 14.8, "Co": 19.7, "Au": 25.1}}, "structure": {"cell": {"a": 4.27, "b": 3.362, "c": 10.347}, "sites": [["Zr", "2a", 0, 0, 0], ["Zr", "2b", 0.5, 0, 0.2918], ["Co", "2a", 0, 0, 0.7438], ["Au", "2b", 0.5, 0, 0.5686]], "relaxed_in": "r²SCAN", "starting_structure": "a calculated one from the Alexandria database"}, "ground_state": {"method": "r²SCAN", "program": "our DFT code", "energy_above_hull_meV_per_atom": 66, "magnetic_order": "antiferromagnetic"}, "run_times": {"this_property": ["Our DFT code, r²SCAN single point with Bader charges (8 atoms, 1,500 k-points, spin-polarised): 75 s on 16 vCPUs (AMD EPYC)."]}}